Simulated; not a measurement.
{"formula": "Li3P11", "space_group": "Cm", "property": "electric field gradients and quadrupole couplings", "method": {"name": "r²SCAN", "program": "dft", "known_error": "In our tests on 74 crystals, 83 quadrupole couplings of various elements lay typically 10% from the measured ones, and within 25% four times in five, though small ones can be far off."}, "notes": ["The gradients are for atoms at rest. Vzz is the tensor's principal value of largest size. A coupling is the size of eQVzz/h, for the isotope's tabulated quadrupole moment Q (Stone, IAEA, INDC(NDS)-0833, 2021). A site's number counts its element's sites in the structure's order.", "The remaining notes are on the crystal's structure and ground state.", "The gap in r²SCAN is typically 20 to 30% too narrow, by our tests."], "caution": "Some of these results are doubtful; see the notes after them.", "structure": {"cell": {"a": 13.093, "b": 7.502, "c": 6.77, "beta": 119.1}, "sites": [["Li", "2a", 0, 0, 0], ["Li", "2a", 0.294, 0, 0.0249], ["Li", "2a", 0.5876, 0, 0.8131], ["P", "2a", 0.0853, 0, 0.7222], ["P", "2a", 0.4963, 0, 0.0639], ["P", "2a", 0.8104, 0, 0.0473], ["P", "4b", 0.0232, 0.245, 0.5309], ["P", "4b", 0.0839, 0.2707, 0.2735], ["P", "4b", 0.2674, 0.3493, 0.4995], ["P", "4b", 0.3363, 0.2762, 0.2709]], "relaxed_in": "r²SCAN", "starting_structure": "a calculated one from the Open Quantum Materials Database"}, "values": {"sites": {"Li1": {"Vzz_1e21_V_per_m2": -0.122, "asymmetry": 0.03, "Vzz_axis": "towards a neighbouring P", "isotope": "7Li", "quadrupole_coupling_size_MHz": 0.118, "highest_NQR_line_MHz": 0.059}, "Li2": {"Vzz_1e21_V_per_m2": -0.111, "asymmetry": 0.19, "Vzz_axis": "at 12° to its shortest bond (to P)", "isotope": "7Li", "quadrupole_coupling_size_MHz": 0.108, "highest_NQR_line_MHz": 0.054}, "Li3": {"Vzz_1e21_V_per_m2": 0.08, "asymmetry": 0.12, "Vzz_axis": "along b", "isotope": "7Li", "quadrupole_coupling_size_MHz": 0.078, "highest_NQR_line_MHz": 0.039}, "P1": {"Vzz_1e21_V_per_m2": -10.5, "asymmetry": 0.88}, "P2": {"Vzz_1e21_V_per_m2": -12.3, "asymmetry": 0.85}, "P3": {"Vzz_1e21_V_per_m2": -12.3, "asymmetry": 0.71}, "P4": {"Vzz_1e21_V_per_m2": -8.94, "asymmetry": 0.2}, "P5": {"Vzz_1e21_V_per_m2": -10.1, "asymmetry": 0.11}, "P6": {"Vzz_1e21_V_per_m2": -10.5, "asymmetry": 0.34}, "P7": {"Vzz_1e21_V_per_m2": -10.2, "asymmetry": 0.2}}}, "ground_state": {"method": "r²SCAN", "program": "dft", "energy_above_hull_meV_per_atom": 0, "magnetic_order": "none"}, "notes_on_the_results": {"notes": ["Where the asymmetry is near 1, Vzz's sign and axis say little."]}, "run_times": {"this_property": ["r²SCAN single point with electric field gradients (14 atoms, 144 k-points): 7 s on 16 vCPUs (Intel Xeon)."]}}